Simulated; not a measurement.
{"material": "amorphous SiO₂/largely crystalline HfO₂ with an oxide layer of 50% Be and 50% Zr", "family": "dipole layers between amorphous silica and largely crystalline hafnia", "design": {"dopant": "Zr", "codopant": "Be", "share": 50}, "added_cations_1e14_per_cm2": {"Be": 3.63, "Zr": 3.63}, "method": "Learned potentials made this structure. NEP89 quenched the two films, and PET-MAD relaxed them, and then, with every mass set to 25 u, melted the middle of the stack at 5000 K, held it at 3200 K for 4.5 ps, cooled it to 1400 K in 9 ps and then to 100 K, and relaxed it. r²SCAN at 500 eV (PAW, Γ point, dipole correction) then relaxed it for up to 12 steps, towards 0.12 eV/Å. Atoms tagged 0 stayed where the potentials put them, and those tagged 2 moved as one body. The undoped stacks' and crystalline oxides' values were calculated beforehand in the DFT code, with the same PAW files. A threshold shift is the vacuum step of a blank, which is the same stack with a layer of HfO₂, less this stack's.", "check_against_measurements": "This method missed its check: for six elements, differences between mean shifts were 0.32 V off, where 0.25 was allowed and predicting no change gives 0.44. That supports a large change's direction, and not its size. The other quantities are unchecked. No measured shift was compared for Be. No measured shift was compared for Zr.", "limits": "There is no silicon channel, gate metal or fixed charge, and the layer was put at the interface by hand. The potentials have no explicit long-range electrostatics. PET-MAD's energies favour large dipoles more than r²SCAN's do, so it probably exaggerates differences between layers. The slab's free faces can set its gap. The melt's height is fixed by an assumed volume for each oxide, which the added thickness mostly repeats.", "note": "This is one small glass. Its step scatters from glass to glass by 0.6 to 1.2 V, depending on the layer, so only the mean of many is a prediction. A state's shares are as the DFT code divides it among the atoms, and another division would give other shares.", "zero_of_the_shifts": "The blank only adds HfO₂ to HfO₂, which should shift nothing, yet its vacuum step lies 0.26 ± 0.05 V from that of the stack with no layer, for an unknown cause. So the zero of these shifts is unsure by about that much, and those from the blank were mostly more negative than the measured ones.", "threshold_shift_of_all_cells_V": {"mean": 0.034, "standard_error": 0.067, "cells": 128, "mean_from_the_stack_with_no_layer": 0.299}, "r2SCAN": {"vacuum_step_hafnia_less_silica_eV": -1.44, "slab_gap_eV": 4.258, "highest_filled_state_shares": {"Si": 0.01, "O": 0.96, "Hf": 0.02, "Zr": 0.01, "Be": 0.01}, "lowest_empty_state_shares": {"Si": 0.0, "O": 0.35, "Hf": 0.28, "Zr": 0.36, "Be": 0.0}, "threshold_shift_V": -0.161, "largest_force_left_eV_per_angstrom": 0.056, "dopants": {"Be": {"effective_coordination_number": 3.16, "oxygen_bond_angstrom": 1.589, "share_of_its_oxygens_on_Si": 0.6, "share_of_its_oxygens_on_Hf": 0.4}, "Zr": {"effective_coordination_number": 5.53, "oxygen_bond_angstrom": 2.125, "share_of_its_oxygens_on_Si": 0.25, "share_of_its_oxygens_on_Hf": 0.85}}, "Si_O_Si_bridges": 42, "oxygens_on_one_Si": 12, "O_O_bonds": 0}, "structure_from_the_learned_potentials": {"cell_angstrom": [10.5, 10.5, 28.0], "elements": "Si Si Si Si O Si O O O O O O O O Si O Si O O O O Si Si O Si O Si Si O Si O Si O O Si O O Si Si O Si O O O Si O Si O O O O O O O O Si O O O Si O O O O O O Si O O O Si O O O O Hf Hf Hf O O Hf O Hf O Hf O O Hf O O Hf Hf O O Hf Hf O O Hf Hf O O O O Hf O O Hf O Hf O O Hf O O O O O O O Hf O O O O Hf Hf O O O O O Hf Hf O O O O O O O O Hf Hf O O O Zr Be Zr O O O Zr O O Zr O O Be O Be O Be", "tags": "10110101010010101001100110010000001010010001110011011111001011010101111012222222211112211112212111111122111221212121221211121121221112221212222211111111111111111111", "positions_angstrom": [[6.872, 9.497, 13.974], [0.029, 0.477, 6.321], [4.258, 1.147, 11.109], [1.388, 1.07, 9.978], [0.359, 4.674, 5.682], [9.37, 2.559, 11.128], [9.82, 3.483, 7.704], [8.687, 1.232, 11.771], [0.684, 6.24, 7.892], [6.953, 9.928, 12.371], [0.181, 1.954, 5.67], [3.672, 9.9, 7.973], [10.12, 7.369, 10.354], [10.15, 7.222, 5.693], [4.452, 3.874, 9.634], [7.643, 7.976, 5.771], [10.326, 6.122, 9.296], [6.54, 6.491, 7.569], [8.519, 3.264, 5.401], [5.004, 0.092, 10.074], [3.129, 8.799, 12.906], [5.299, 6.483, 8.581], [2.772, 0.63, 7.372], [0.497, 9.905, 15.041], [8.272, 10.198, 11.447], [7.267, 3.893, 7.623], [9.726, 9.904, 8.842], [1.972, 5.042, 11.133], [4.418, 3.445, 8.072], [9.18, 8.419, 6.197], [9.658, 9.838, 5.522], [4.358, 3.107, 6.502], [4.987, 6.878, 5.49], [2.139, 1.494, 8.6], [1.69, 4.736, 14.089], [1.559, 10.446, 6.53], [4.996, 7.15, 12.14], [0.732, 6.16, 6.262], [6.57, 6.749, 5.98], [5.362, 8.045, 9.074], [3.713, 6.039, 6.153], [9.44, 8.628, 7.816], [3.912, 6.239, 7.757], [4.834, 2.619, 10.606], [4.362, 9.302, 9.333], [2.45, 6.553, 11.478], [8.556, 4.02, 8.578], [9.779, 0.637, 7.766], [4.526, 0.744, 12.623], [8.288, 6.36, 12.048], [2.232, 6.563, 5.76], [0.313, 2.161, 10.52], [5.381, 5.257, 9.672], [9.266, 9.069, 12.039], [8.42, 3.156, 9.934], [9.49, 7.468, 11.88], [7.074, 5.351, 5.33], [8.817, 5.601, 8.901], [10.362, 7.281, 13.276], [9.993, 3.36, 6.093], [0.585, 5.069, 10.282], [2.624, 1.002, 10.992], [3.708, 4.437, 5.805], [0.585, 10.141, 9.725], [3.584, 1.677, 6.413], [1.802, 4.244, 12.539], [7.146, 3.866, 5.999], [2.993, 4.31, 10.146], [3.327, 8.616, 10.366], [8.408, 10.017, 9.823], [3.549, 7.729, 11.708], [5.812, 2.971, 5.768], [0.654, 5.52, 18.916], [0.75, 6.694, 22.617], [7.753, 6.694, 22.61], [4.253, 0.075, 21.139], [6.002, 2.74, 22.24], [7.752, 0.077, 21.141], [6.002, 4.21, 20.847], [9.504, 6.739, 20.654], [9.501, 2.739, 22.246], [5.755, 8.248, 17.293], [4.272, 9.59, 16.797], [4.254, 6.009, 19.071], [1.104, 9.369, 17.04], [6.004, 6.738, 20.654], [9.503, 4.211, 20.856], [4.401, 4.43, 16.151], [0.527, 8.065, 18.521], [4.283, 0.333, 19.018], [6.199, 6.298, 13.536], [7.753, 5.325, 21.137], [7.748, 3.887, 22.667], [8.262, 2.998, 14.596], [0.753, 5.327, 21.142], [9.589, 1.518, 18.445], [6.013, 0.321, 17.029], [7.369, 7.931, 14.122], [1.633, 8.119, 14.26], [2.627, 1.599, 18.539], [1.057, 2.882, 18.31], [5.94, 3.336, 15.34], [2.499, 1.491, 20.657], [2.501, 9.463, 20.856], [7.592, 9.436, 17.433], [0.808, 0.373, 18.953], [2.893, 8.897, 15.552], [0.75, 0.077, 21.143], [6.004, 1.487, 20.657], [6.128, 6.639, 18.546], [2.498, 6.742, 20.659], [0.636, 7.493, 15.956], [4.252, 5.326, 21.138], [7.886, 10.343, 14.929], [4.254, 6.692, 22.612], [7.715, 5.562, 15.005], [9.501, 9.462, 20.851], [4.253, 3.885, 22.665], [2.976, 8.534, 17.977], [6.003, 9.46, 20.85], [5.921, 1.658, 18.508], [7.597, 2.729, 18.085], [9.744, 2.566, 16.639], [0.752, 1.445, 22.618], [7.786, 0.349, 18.992], [9.394, 6.835, 18.499], [2.502, 2.739, 22.243], [6.033, 5.108, 17.204], [7.751, 9.136, 22.667], [0.749, 9.137, 22.668], [9.488, 5.347, 16.902], [2.566, 0.451, 16.947], [2.362, 6.751, 18.588], [2.501, 7.99, 22.244], [4.253, 9.134, 22.666], [0.752, 3.887, 22.67], [7.749, 8.111, 18.933], [7.752, 1.444, 22.616], [4.83, 5.785, 14.807], [4.251, 1.443, 22.612], [2.502, 4.212, 20.854], [9.502, 1.49, 20.66], [6.003, 7.988, 22.24], [9.501, 7.988, 22.24], [0.091, 4.687, 14.621], [7.808, 5.548, 19.047], [2.6, 5.346, 17.155], [0.82, 4.309, 16.935], [6.847, 3.427, 14.05], [9.286, 6.767, 15.115], [0.04, 2.08, 13.873], [2.423, 3.817, 15.243], [6.748, 4.436, 12.836], [7.78, 3.97, 16.429], [2.227, 6.248, 14.164], [8.658, 7.835, 16.687], [9.656, 0.957, 15.102], [4.278, 2.761, 17.889], [9.292, 3.757, 12.248], [9.702, 3.381, 13.828], [9.543, 10.446, 17.155], [8.124, 4.814, 12.189], [5.307, 9.579, 14.49], [4.258, 9.952, 13.357]]}, "structure_after_r2SCAN": {"cell_angstrom": [10.5, 10.5, 28.0], "elements": "Si Si Si Si O Si O O O O O O O O Si O Si O O O O Si Si O Si O Si Si O Si O Si O O Si O O Si Si O Si O O O Si O Si O O O O O O O O Si O O O Si O O O O O O Si O O O Si O O O O Hf Hf Hf O O Hf O Hf O Hf O O Hf O O Hf Hf O O Hf Hf O O Hf Hf O O O O Hf O O Hf O Hf O O Hf O O O O O O O Hf O O O O Hf Hf O O O O O Hf Hf O O O O O O O O Hf Hf O O O Zr Be Zr O O O Zr O O Zr O O Be O Be O Be", "tags": "10110101010010101001100110010000001010010001110011011111001011010101111012222222211112211112212111111122111221212121221211121121221112221212222211111111111111111111", "positions_angstrom": [[6.87, 9.544, 13.892], [0.029, 0.477, 6.321], [4.237, 1.161, 11.109], [1.385, 1.066, 9.969], [0.359, 4.674, 5.682], [9.397, 2.579, 11.098], [9.82, 3.483, 7.704], [8.727, 1.255, 11.768], [0.684, 6.24, 7.892], [6.92, 10.025, 12.311], [0.181, 1.954, 5.67], [3.672, 9.9, 7.973], [10.128, 7.426, 10.273], [10.15, 7.222, 5.693], [4.445, 3.882, 9.618], [7.643, 7.976, 5.771], [10.32, 6.136, 9.272], [6.54, 6.491, 7.569], [8.519, 3.264, 5.401], [4.989, 0.086, 10.098], [3.184, 8.816, 12.789], [5.299, 6.483, 8.581], [2.772, 0.63, 7.372], [0.481, 9.959, 14.86], [8.252, 10.25, 11.399], [7.267, 3.893, 7.623], [9.726, 9.904, 8.842], [1.981, 5.058, 11.052], [4.418, 3.445, 8.072], [9.18, 8.419, 6.197], [9.658, 9.838, 5.522], [4.358, 3.107, 6.502], [4.987, 6.878, 5.49], [2.139, 1.494, 8.6], [1.763, 4.79, 13.972], [1.559, 10.446, 6.53], [5.035, 7.183, 11.974], [0.732, 6.16, 6.262], [6.57, 6.749, 5.98], [5.376, 8.051, 9.067], [3.713, 6.039, 6.153], [9.44, 8.628, 7.816], [3.912, 6.239, 7.757], [4.802, 2.632, 10.601], [4.372, 9.307, 9.314], [2.47, 6.561, 11.382], [8.556, 4.02, 8.578], [9.779, 0.637, 7.766], [4.494, 0.8, 12.634], [8.304, 6.381, 11.939], [2.232, 6.563, 5.76], [0.325, 2.18, 10.474], [5.384, 5.254, 9.669], [9.21, 9.088, 11.975], [8.409, 3.145, 9.922], [9.487, 7.505, 11.786], [7.074, 5.351, 5.33], [8.817, 5.601, 8.901], [10.401, 7.328, 13.145], [9.993, 3.36, 6.093], [0.559, 5.093, 10.273], [2.607, 0.981, 10.993], [3.708, 4.437, 5.805], [0.573, 10.14, 9.736], [3.584, 1.677, 6.413], [1.875, 4.244, 12.448], [7.146, 3.866, 5.999], [2.964, 4.318, 10.044], [3.282, 8.611, 10.268], [8.384, 10.073, 9.782], [3.566, 7.733, 11.602], [5.812, 2.971, 5.768], [0.76, 5.725, 18.691], [0.863, 6.918, 22.396], [7.866, 6.917, 22.388], [4.366, 0.299, 20.918], [6.115, 2.963, 22.018], [7.865, 0.301, 20.92], [6.115, 4.434, 20.626], [9.618, 6.962, 20.433], [9.614, 2.963, 22.025], [5.853, 8.436, 17.082], [4.369, 9.764, 16.543], [4.369, 6.214, 18.852], [1.202, 9.559, 16.853], [6.116, 6.961, 20.433], [9.616, 4.434, 20.634], [4.495, 4.54, 16.025], [0.636, 8.274, 18.333], [4.381, 0.543, 18.815], [6.259, 6.323, 13.346], [7.866, 5.548, 20.915], [7.861, 4.111, 22.446], [8.327, 3.014, 14.456], [0.866, 5.55, 20.921], [9.678, 1.705, 18.248], [6.088, 0.514, 16.823], [7.354, 7.985, 13.975], [1.668, 8.181, 14.13], [2.729, 1.784, 18.323], [1.163, 3.075, 18.125], [6.026, 3.408, 15.234], [2.612, 1.714, 20.436], [2.614, 9.687, 20.634], [7.672, 9.625, 17.212], [0.921, 0.565, 18.734], [2.908, 9.096, 15.342], [0.863, 0.301, 20.921], [6.117, 1.711, 20.435], [6.239, 6.831, 18.324], [2.612, 6.965, 20.437], [0.735, 7.539, 15.831], [4.365, 5.549, 20.917], [7.891, 10.362, 14.862], [4.367, 6.916, 22.391], [7.808, 5.617, 14.786], [9.614, 9.685, 20.629], [4.366, 4.108, 22.444], [3.085, 8.713, 17.741], [6.116, 9.683, 20.629], [6.019, 1.839, 18.296], [7.698, 2.925, 17.943], [9.819, 2.728, 16.467], [0.865, 1.668, 22.396], [7.873, 0.542, 18.77], [9.501, 7.04, 18.286], [2.615, 2.963, 22.021], [6.143, 5.275, 17.009], [7.864, 9.359, 22.446], [0.862, 9.361, 22.446], [9.546, 5.496, 16.726], [2.663, 0.633, 16.735], [2.476, 6.945, 18.364], [2.614, 8.213, 22.022], [4.366, 9.358, 22.445], [0.865, 4.111, 22.448], [7.862, 8.312, 18.714], [7.865, 1.668, 22.395], [4.897, 5.841, 14.614], [4.364, 1.666, 22.39], [2.615, 4.435, 20.632], [9.615, 1.714, 20.439], [6.116, 8.211, 22.018], [9.614, 8.212, 22.019], [0.164, 4.75, 14.492], [7.92, 5.756, 18.838], [2.73, 5.508, 16.975], [0.924, 4.497, 16.774], [6.901, 3.441, 13.929], [9.337, 6.853, 14.978], [0.149, 2.155, 13.754], [2.492, 3.902, 15.144], [6.789, 4.432, 12.704], [7.874, 4.095, 16.259], [2.28, 6.306, 14.026], [8.747, 8.001, 16.476], [9.682, 1.062, 14.934], [4.369, 2.954, 17.687], [9.356, 3.809, 12.175], [9.792, 3.452, 13.73], [9.639, 10.627, 16.965], [8.164, 4.827, 12.093], [5.313, 9.642, 14.432], [4.222, 9.98, 13.313]]}, "run_times": ["melt and quench of 2 cells with the learned potential PET-MAD, 64 runs (164 atoms): 2,131 to 5,766 s each on 4 vCPUs (AMD EPYC, Intel Xeon).", "r²SCAN relaxation, 128 runs (164 atoms): 101 to 643 s each on 16 vCPUs (AMD EPYC, Intel Xeon).", "HSE06 single point, 4 runs (164 atoms): 531 to 794 s each on 16 vCPUs (AMD EPYC, Intel Xeon)."]}